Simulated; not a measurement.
{"formula": "Zr6PdGe2", "space_group": "P-62m", "property": "electric field gradients and quadrupole couplings", "method": {"name": "r²SCAN", "program": "our DFT code", "known_error": "In our tests on 74 crystals, 83 quadrupole couplings of various elements lay typically 10% from the measured ones, and within 25% four times in five, though small ones can be far off."}, "notes": ["The gradients are for atoms at rest. Vzz is the tensor's principal value of largest size. A coupling is the size of eQVzz/h, for the isotope's tabulated quadrupole moment Q (Stone, IAEA, INDC(NDS)-0833, 2021). A site's number counts its element's sites in the structure's order.", "The gradient at Pd is what is left of large parts that cancel. In our repeats of gradients over 0.3 × 10²¹ V/m² that passed our other checks, our DFT code's and VASP's sizes differed by over a quarter at 3 of 36 sites of Pd and 12 of 55 of Pt."], "caution": "Some of these results are doubtful; see the notes after them.", "values": {"sites": {"Zr1": {"Vzz_1e21_V_per_m2": 2.47, "asymmetry": 0.59, "isotope": "91Zr", "quadrupole_coupling_size_MHz": 10.5, "highest_NQR_line_MHz": 2.98}, "Zr2": {"Vzz_1e21_V_per_m2": -1.95, "asymmetry": 0.58, "isotope": "91Zr", "quadrupole_coupling_size_MHz": 8.29, "highest_NQR_line_MHz": 2.35}, "Pd": {"Vzz_1e21_V_per_m2": 18.0, "asymmetry": 0.0, "isotope": "105Pd", "quadrupole_coupling_size_MHz": 287, "highest_NQR_line_MHz": 86.1}, "Ge": {"Vzz_1e21_V_per_m2": 4.89, "asymmetry": 0.0, "Vzz_axis": "along c", "isotope": "73Ge", "quadrupole_coupling_size_MHz": 23.2, "highest_NQR_line_MHz": 3.87}}}, "structure": {"cell": {"a": 7.634, "c": 3.629}, "sites": [["Zr", "3f", 0.4112, 0, 0], ["Zr", "3g", 0.7379, 0, 0.5], ["Pd", "1a", 0, 0, 0], ["Ge", "2d", "1/3", "2/3", 0.5]], "relaxed_in": "r²SCAN", "starting_structure": "a guess, made by putting other elements into a known structure and scaling its cell"}, "ground_state": {"method": "r²SCAN", "program": "our DFT code", "energy_above_hull_meV_per_atom": 71, "magnetic_order": "none"}, "notes_on_the_results": {"notes": ["By Löwdin's projections, Ge's p orbital along the axis of Vzz holds 1.02 electrons, and the two across it 1.11 each on average. These counts move charge from anions to cations, so they compare only between sites with like neighbours, and to about 0.03 electron. In our tests an imbalance of under 0.2 electron followed the gradient poorly.", "At Zr1, Zr2 and Pd, a coarser mesh of k-points may change the gradient by up to a quarter, or by 0.04 × 10²¹ V/m² where it is small."]}, "run_times": {"this_property": ["Our DFT code, r²SCAN single point with electric field gradients (9 atoms, 2,783 k-points): 23 s on 16 vCPUs (AMD EPYC).", "Our DFT code, r²SCAN single point with electric field gradients (9 atoms, 1,458 k-points): 45 s on 4 vCPUs (AMD EPYC).", "Our DFT code, r²SCAN single point (9 atoms, 686 k-points): 40 s on 4 vCPUs (AMD EPYC).", "Together these used 12 vCPU-minutes."]}}